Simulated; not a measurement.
{"formula": "SrVO3", "space_group": "P-1", "property": "effective masses", "method": {"name": "r²SCAN+U without spin–orbit coupling or phonons, as the bare bands' conductivity masses, averaged over each edge's carriers at 300 K", "program": "The DFT code and BoltzTraP2 26.3.1"}, "notes": ["A carrier's mass is the harmonic mean over directions.", "The distance to the next band is the least at one k-point, among the states within 0.1 eV of the edge.", "The moments are held in their order, which a real crystal may have lost at 300 K. Another order, even of nearly the same energy, can halve or double a heavy mass.", "These masses can depend strongly on the U, and with the same U two codes differed by a quarter in one of our tests. Real carriers in such a crystal may hop as small polarons, which are left out.", "The remaining notes are on the crystal's structure and ground state.", "r²SCAN+U can choose the wrong magnetic order, or give one to a crystal that really has none.", "A U can give moments to a compound with one d electron that really has none, as it does the metal SrVO₃, and VO₂, whose ions really pair."], "caution": "Some of these results are doubtful; see the notes after them.", "values": {"electron_mass_mₑ": 17, "electron_masses_by_direction_mₑ": {"at 13° from c": 8.4, "at 13° from the normal to the ac plane": 28, "at 5° from the normal to the bc plane": 38}, "electron_density_of_states_mass_mₑ": 14, "effective_density_of_conduction_states_at_300_K_per_cm3": 1.3e+21, "distance_to_the_next_conduction_band_of_its_spin_eV": 0.04, "hole_mass_mₑ": 14, "hole_masses_by_direction_mₑ": {"at 20° from the normal to the ac plane": 7.1, "at 6° from the normal to the bc plane": 21, "at 16° from c": 30}, "hole_density_of_states_mass_mₑ": 11, "effective_density_of_valence_states_at_300_K_per_cm3": 9.1e+20, "distance_to_the_next_valence_band_of_its_spin_eV": 0.02}, "structure": {"cell": {"a": 5.158, "b": 5.398, "c": 5.732, "alpha": 112.85, "beta": 99.1, "gamma": 91.74}, "sites": [["Sr", "2i", 0.2283, 0.331, 0.1823], ["V", "2i", 0.2568, 0.9654, 0.5841], ["O", "2i", 0.0071, 0.7716, 0.2935], ["O", "2i", 0.2575, 0.8563, 0.8266], ["O", "2i", 0.4653, 0.2469, 0.5717]], "relaxed_in": "r²SCAN+U (U = 1 eV on V)", "starting_structure": "a calculated one from the Alexandria database"}, "ground_state": {"method": "r²SCAN+U", "program": "dft", "energy_above_hull_meV_per_atom": 80, "magnetic_order": "antiferromagnetic"}, "notes_on_the_results": {"notes": ["The gap of these bands, 1.69 eV, is well under HSE06's, 3.26, but HSE06 can overstate the gaps of such compounds, so either may be the nearer.", "The magnetic cell is twice as large as the crystal's primitive cell. That folds the bands, so the next band can be the same one, brought from another wavevector.", "The remaining notes are on the crystal's structure and ground state.", "The crystal lies 80 meV per atom above another structure of this formula, one built by analogy with a form of CaVO₃, in space group Cmmm.", "Another structure of this formula, a measured one (COD 1512117) in space group Pm-3m, lies 68 meV per atom below the crystal.", "Against the structure on which the magnetic orders were first compared, the lowest one's relaxation strains the crystal by up to 1.4% and shifts atoms by up to 0.05 Å."], "on_the_method": {"known_error": "We have no test on magnets or on bands as narrow as its electrons' and holes', whose masses depend strongly on the functional and the U, and whose real carriers often hop as small polarons."}}, "run_times": {"this_property": ["r²SCAN+U single point with band energies, 5 runs (20 atoms, 144 k-points, spin-polarised): from 18 s (bands at 1 k-point) to 82 s (bands at 320 k-points) on 16 vCPUs (AMD EPYC), summing to 3.7 min.", "BoltzTraP2, band interpolation and Boltzmann transport (20 atoms, 8 bands, 361 irreducible k-points): 4 s on 4 vCPUs (AMD EPYC).", "Together these used 60 vCPU-minutes."]}}